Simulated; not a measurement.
{"formula": "TiFe2Pt3", "space_group": "Pmmm", "property": "relaxed structure and formation energy", "method": {"name": "r²SCAN", "program": "our DFT code", "known_error": "On magnetic metals in our tests, it missed measured formation enthalpies by 0.08 eV per atom and volumes by 2% on average. Its competing phases and elements may have used any of our builds. Put on one zero, their energies agreed within 0.13 meV per atom in nine of ten, but about one magnetic run in fifty ended in another state."}, "notes": ["A learned potential took the relaxation's first steps, and DFT finished it. No distortion of lower symmetry was looked for, except any that an order of spins or orbitals brings, so the crystal may be unstable against one.", "The values with spin–orbit coupling rest on a further run, with no atom moved and the spins started along c. All the others leave it out. In our tests on six compounds, our DFT code and VASP differed by 0.01 eV per atom on average in the coupling's effect on the formation energy.", "The hull is built from a list of measured and predicted phases of these elements, in the same method. Most of those were relaxed by a learned potential and then loosely by DFT, which in a few left the potential's cell as it was.", "In our tests the cohesive energies of 22 transition metals missed by 0.4 eV per atom on average, and a compound carries its elements' errors in proportion.", "The states at the Fermi level are averaged over about 0.1 eV.", "A label such as Pt1 counts that element's sites, in the structure's order.", "The formation energy is relative to ω-Ti (lower in r²SCAN than its usual form), ferromagnetic bcc Fe and fcc Pt.", "Our list of phases has no other structure of this formula, so none was compared.", "r²SCAN puts the magnetic metals Cr, Fe and Co too low in energy beside many of their compounds, so one that has been made can seem unstable, most of all where that element is among its competing phases. In our tests, the formation energies of CoSb, Co₂P, Zr₂Co, HfCo₂, FeGe, FeSi and Cr₃Si lay about 0.1 to 0.2 eV per atom above measured ones, but those of Pt's alloys with Cr or Fe (CrPt₃, FePt, FePt₃ and Fe₃Pt) lay about as far below.", "r²SCAN can give a metal moments that are too large, or that the real one lacks, and can choose the wrong order."], "values": {"formation_energy_eV_per_atom": -0.603, "energy_above_hull_meV_per_atom": 30, "cohesive_energy_eV_per_atom": 5.78, "band_gap_eV": 0.0, "states_at_fermi_level_per_eV_per_atom": 0.47, "unenhanced_sommerfeld_coefficient_mJ_per_K2_per_mol_of_atoms": 1.1, "density_g_per_cm3": 14.38, "volume_Å3_per_atom": 14.34, "magnetic_order": "ferrimagnetic", "kind_of_order_is_decided_in_this_method": true, "net_moment_μB_per_formula_unit": 6.13, "formation_energy_with_spin_orbit_eV_per_atom": -0.59, "band_gap_with_spin_orbit_eV": 0.0, "states_at_fermi_level_with_spin_orbit_per_eV_per_atom": 0.47, "dimensions_of_bonding": 3, "is_polar": false, "nearest_neighbours_Å": {"Fe–Fe": 2.56, "Fe–Pt": 2.67, "Pt–Pt": 2.71, "Ti–Pt": 2.73}, "neighbours": {"Ti": "8 Pt at 2.73 Å, 2 Ti at 2.77 Å and 2 Fe at 2.83 Å [cuboctahedron]", "Fe": "3 Fe (1 at 2.56 and 2 at 2.77 Å), 8 Pt (4 at 2.67 and 4 at 2.74 Å) and 1 Ti at 2.83 Å [cuboctahedron]", "Pt1": "8 Fe at 2.67 Å and 4 Pt (2 at 2.71 and 2 at 2.77 Å) [cuboctahedron]", "Pt2": "4 Pt (1 at 2.71, 2 at 2.77 and 1 at 2.80 Å), 4 Ti at 2.73 Å and 4 Fe at 2.74 Å [cuboctahedron]"}, "lowest_mixture_of_other_formulas": [{"formula": "TiPt3", "space_group": "P6_3/mmc", "share_of_atoms": 0.444, "formation_energy_eV_per_atom": -0.919, "structure_is_from": "the Materials Project"}, {"formula": "Fe5Pt", "space_group": "Cmmm", "share_of_atoms": 0.333, "formation_energy_eV_per_atom": -0.16, "structure_is_from": "Alexandria"}, {"formula": "TiFePt2", "space_group": "I4/mmm", "share_of_atoms": 0.222, "formation_energy_eV_per_atom": -0.775, "structure_is_from": "Alexandria"}], "energy_above_that_mixture_meV_per_atom": 30}, "structure": {"cell": {"a": 2.772, "b": 3.773, "c": 8.224}, "sites": [["Ti", "1a", 0, 0, 0], ["Fe", "2q", 0, 0, 0.3442], ["Pt", "1h", 0.5, 0.5, 0.5], ["Pt", "2t", 0.5, 0.5, 0.1704]], "relaxed_in": "r²SCAN", "before_relaxation": {"source": "a calculated one from the Alexandria database", "space_group": "Pmmm", "cell": {"a": 2.775, "b": 3.79, "c": 8.26}, "sites": [["Ti", "1a", 0, 0, 0], ["Fe", "2q", 0, 0, 0.3431], ["Pt", "1h", 0.5, 0.5, 0.5], ["Pt", "2t", 0.5, 0.5, 0.1707]]}}, "run_times": {"relaxation_and_ground_state": ["The learned potential PET-OMat, first guess at the structure, which DFT may not use (6 atoms): 10 s on 4 vCPUs (AMD EPYC).", "Our DFT code, r²SCAN single point (6 atoms, 96 k-points, spin-polarised): 1.9 min on 4 vCPUs (AMD EPYC).", "Our DFT code, r²SCAN single point, 2 runs (12 atoms, spin-polarised, light settings): 16 s (264 k-points) and 21 s (280 k-points) on 16 vCPUs (AMD EPYC).", "Our DFT code, r²SCAN relaxation, 5 runs (spin-polarised): from 11 s (6 atoms, 420 k-points, 5 steps) to 35 s (12 atoms, 520 k-points, 4 steps) on 16 vCPUs (AMD EPYC), summing to 1.9 min.", "Our DFT code, r²SCAN single point, 11 runs (6 atoms): from 13 s (504 k-points, light settings) to 31 s (990 k-points, spin-polarised) on 4 vCPUs (AMD EPYC), summing to 3.9 min.", "Our DFT code, r²SCAN single point, 14 runs (spin-polarised): from 10 s (12 atoms, 280 k-points, light settings) to 25 s (24 atoms, 144 k-points, light settings) on 16 vCPUs (AMD EPYC), summing to 3.1 min.", "Our DFT code, r²SCAN single point with band energies (6 atoms, 990 k-points, bands at 422 k-points, spin-polarised): 18 s on 16 vCPUs (AMD EPYC).", "Our DFT code, r²SCAN single point with density of states (6 atoms, 216 k-points, 1,728-point k-mesh for the density of states, spin-polarised): 8 s on 16 vCPUs (AMD EPYC).", "Our DFT code, r²SCAN+SOC single point with density of states (6 atoms, 216 k-points, 1,728-point k-mesh for the density of states): 32 s on 16 vCPUs (AMD EPYC).", "Together these used 2.2 vCPU-hours."]}}